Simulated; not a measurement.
{"material": "amorphous Bi₁₆Nb₁₅Te₆₉ oxide", "nominal_atomic_percent": {"Bi": 5.34, "Nb": 5.01, "O": 66.61, "Te": 23.04}, "how_its_cells_were_made": "The learned potential PET-MAD-S 1.6 cooled 6 melts of about 98 atoms (starting temperature 2700 to 3200 K) at 60 to 70 K/ps, with its pressure corrected to DFT's, to 45% of their starting temperature, and then to 300 K in a few ps. VASP, in r²SCAN+rVV10 without spin, then relaxed each glass's atoms and volume at 0 K. Springs kept the hot anions from pairing. So fast a quench leaves more disorder than a real glass has, and the composition may really crystallise or unmix.", "cell": "Number 1 of 6. One cell's values scatter about the glass's.", "atoms_in_the_cell": {"Bi": 5, "Nb": 5, "O": 66, "Te": 23}, "structure": {"method": "A learned potential's quench, last relaxed in r²SCAN+rVV10 by our DFT code.", "cubic_cell_side_angstrom": 11.494, "positions_angstrom": {"Bi": [[10.83, 10.35, 10.5], [0.85, 6.63, 10.58], [8.29, 7.39, 1.42], [8.74, 2.88, 6.62], [2.92, 3.28, 3.96]], "Nb": [[7.91, 7.78, 6.09], [5.35, 9.74, 7.03], [10.65, 7.55, 4.64], [6.12, 0.9, 8.91], [1.81, 8.28, 1.94]], "O": [[1.58, 4.13, 8.71], [7.06, 2.09, 1.39], [5.54, 0.16, 6.91], [9.34, 6.58, 5.89], [3.58, 8.44, 1.08], [10.98, 10.99, 1.6], [6.16, 8.03, 7.15], [10.61, 8.03, 9.86], [2.93, 1.21, 3.38], [10.01, 6.94, 3.09], [5.66, 2.44, 7.63], [4.84, 5.55, 3.33], [7.44, 9.15, 2.83], [2.7, 2.33, 6.52], [2.96, 7.71, 3.68], [1.75, 11.18, 6.62], [4.29, 0.6, 9.5], [6.93, 0.29, 10.64], [0.74, 8.51, 0.48], [10.33, 5.25, 10.74], [0.42, 2.95, 11.04], [11.38, 9.22, 5.79], [5.26, 2.71, 3.42], [10.22, 2.24, 2.13], [2.37, 7.85, 6.42], [5.61, 10.38, 0.93], [1.86, 10.29, 9.7], [7.35, 5.79, 8.13], [9.05, 8.81, 4.87], [6.8, 6.79, 4.8], [8.78, 10.05, 0.47], [0.53, 8.6, 3.46], [2.51, 7.59, 9.47], [2.62, 4.89, 10.91], [6.26, 0.08, 3.51], [6.98, 9.77, 5.61], [6.37, 2.58, 9.95], [4.6, 5.9, 7.84], [2.56, 3.83, 1.91], [1.87, 6.39, 1.49], [10.23, 3.28, 8.65], [5.62, 5.14, 10.36], [7.52, 5.51, 2.27], [8.66, 8.21, 7.83], [3.79, 9.47, 8.08], [0.41, 6.52, 8.02], [2.51, 5.11, 6.41], [4.88, 3.45, 0.69], [0.39, 6.16, 5.21], [1.6, 1.41, 8.92], [8.88, 10.27, 9.45], [9.49, 3.62, 4.64], [7.18, 2.04, 5.39], [4.82, 3.95, 5.85], [10.87, 11.42, 8.42], [6.18, 7.66, 1.04], [0.5, 11.49, 4.08], [8.01, 1.04, 8.14], [0.66, 2.99, 4.08], [2.2, 10.32, 2.3], [2.55, 0.62, 0.19], [9.85, 0.94, 11.15], [4.4, 9.21, 5.41], [6.33, 10.34, 8.71], [8.03, 7.11, 10.4], [9.77, 1.09, 6.25]], "Te": [[3.85, 4.13, 7.5], [6.55, 5.1, 3.86], [1.4, 0.53, 2.36], [9.32, 6.82, 9.02], [9.39, 0.47, 1.4], [1.97, 8.83, 8.19], [7.85, 10.49, 4.06], [10.68, 3.73, 3.22], [1.36, 9.98, 4.91], [5.49, 1.34, 2.14], [3.81, 7.37, 5.27], [0.6, 5.12, 6.86], [10.08, 3.39, 10.48], [2.09, 2.95, 10.1], [5.2, 8.94, 2.03], [9.25, 11.17, 7.5], [6.57, 3.71, 11.42], [5.96, 6.55, 9.1], [5.37, 1.88, 5.78], [7.34, 9.94, 10.59], [1.11, 1.42, 7.09], [3.42, 10.82, 10.68], [3.49, 5.22, 1.08]]}}, "density": {"method": "The volume that VASP's r²SCAN+rVV10 gave after the learned potential's quench.", "known_error": "It was 4% from the measured density (root mean square) in 45 oxide glasses and dense films.", "g_per_cm3": 6.01}, "thermal_conductivity": {"method": "Calculated by the harmonic theory of Allen and Feldman, in r²SCAN+rVV10 without spin, by our plane-wave PAW DFT code. That relaxed the cell's atoms again at its volume, to 0.003 eV/Å, and found its force constants by perturbation theory, at 500 eV and Γ. They were interpolated to 4×4×4 wavevectors, with the long-ranged forces of the Born charges. A mode's diffusivity sums its couplings to the others by the heat flux, and we gave that sum's delta function a Gaussian's standard deviation of 0.92 meV, which is four spacings of the lower half of the modes. The modes have Bose–Einstein statistics, and the structure is frozen at every temperature. Anharmonicity, the long free paths of sound waves, any electrons' heat and a film's interfaces are left out.", "known_error": "It usually reads low, and it failed its check on films. For about 55 bulk oxide glasses at room temperature, it gave a median 0.8 of the measured value, and 0.65 to 1.1 for eight in ten. About a quarter of those were measured as diffusivities, which we multiplied by our own heat capacities. For 19 oxide and nitride films the median was 0.8 too, but that range was 0.5 to 1.6, and it predicted the changes between one laboratory's films no better than assuming none. In–Zn and In–Ga–Zn oxides read 0.45 to 0.75, and no oxide of Hf or Zr could be checked. Other temperatures are nearly unchecked, and the cold values can be much lower still, as Si₃N₄'s was at 100 K.", "at_300_k_w_per_m_k": 0.553, "along_x_y_and_z_at_300_k_w_per_m_k": [0.557, 0.542, 0.56], "by_temperature_w_per_m_k": {"100 K": 0.309, "150 K": 0.403, "200 K": 0.47, "250 K": 0.518, "300 K": 0.553, "400 K": 0.598, "500 K": 0.623, "600 K": 0.639}}, "dielectric_response": {"method": "Perturbation theory in r²SCAN+rVV10 by our DFT code, on a shifted 2×2×2 mesh, with the ions' part from the harmonic modes at Γ. One soft mode can dominate that part in a cell.", "known_error": "These weren't themselves checked against measurements. In 356 oxide cells both constants were a median 2% above those of a method in VASP, whose static constant erred by about 25% against measured oxides. That one was 1.6 to 1.8 times too high for five of nine films with much La or Zr, and only 0.4 to 0.6 of the four highest measured constants, those of Nb₂O₅, SrTa₂O₆, LaLuO₃ and a bismuth borate.", "electronic_dielectric_constant": 4.92, "static_dielectric_constant": 37.1, "mean_born_charges_e": {"Bi": 4.66, "Nb": 6.61, "O": -2.39, "Te": 4.4}}, "run_times": ["r²SCAN+rVV10 relaxation, perturbation theory with a field and Allen–Feldman sums in our DFT code (99 atoms): 573 s on 16 vCPUs (AMD EPYC)."]}